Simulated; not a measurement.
{"formula": "In2O3", "space_group": "Ia-3", "property": "point defect", "of": {"defect": "interstitial N"}, "method": {"name": "HSE06 supercell at one k-point, with the atoms relaxed from where r²SCAN left them after a search in PBEsol, and corrected for its size, with r²SCAN's changes of energy in a larger supercell of 160 atoms", "program": "VASP 6.6.1, with our DFT code for the band gap and the permittivities, and pydefect 0.10.1 for the correction", "known_error": "This sort of defect wasn't checked systematically, but donors' levels deeper than 0.1 eV were 0.3 eV from measured ones on average, and anion vacancies' 0.5 eV; those tests had no larger supercell and no relaxation in the hybrid. This method failed a later check on impurities of many sorts, though it would have passed without the cases in Ge. It missed 11 of 52 measured levels, and we allowed at most a fifth. With each missed one put at a band edge, it was off by 17% of the gap on average, and a guess of mid-gap by 24%. That leaves out 54 more, which it hadn't settled or hadn't been run for. Of the 33 in hosts other than Ge it missed 2, and was off by 9%, against that guess's 24%."}, "notes": ["The search stops at a charge of +3, though the defect has more electrons to lose. So a level may be missing where the Fermi level is low.", "Each charge's spin was chosen at a k-point that splits degenerate levels, and in PBEsol unless another came close there, so a higher one may be the true one. Only its likeliest places were calculated, so a lower one may have been missed. Only the nearest neighbours are listed, so longer bonds may be left out.", "The remaining notes are on the crystal's structure and ground state.", "The gap of an oxide of Zn, Cd, In or tetravalent Sn in r²SCAN is often half the real one."], "caution": "Some of these results are doubtful; see the notes after them.", "structure": {"cell": {"a": 10.158}, "sites": [["In", "8a", 0, 0, 0], ["In", "24d", 0.2839, 0, 0.25], ["O", "48e", 0.0954, 0.1402, 0.6321]], "relaxed_in": "r²SCAN", "starting_structure": "a measured one from the Crystallography Open Database"}, "values": {"host_band_gap_eV": 2.6, "stable_charges": [3, 2, 1, 0], "further_charges_may_be_stable": true, "transition_levels": [{"charges": "+3/+2", "above_valence_band_eV": 1.04, "below_conduction_band_eV": 1.55}, {"charges": "+2/+1", "above_valence_band_eV": 1.86, "below_conduction_band_eV": 0.73}, {"charges": "+1/0", "above_valence_band_eV": 2.14, "below_conduction_band_eV": 0.45}], "capture_of_a_carrier": {"charge_before": 3, "captures": "electron", "zero_phonon_line_eV": 1.55, "relaxation_energy_eV": 1.32, "mean_phonon_energy_meV": 112, "huang_rhys_factor": null, "classical_barrier_to_nonradiative_capture_eV": 0.01, "emission_peak_if_radiative_eV": null, "emission_width_at_300_K_eV": null}}, "ground_state": {"method": "r²SCAN", "program": "our DFT code", "energy_above_hull_meV_per_atom": 0, "magnetic_order": "none"}, "notes_on_the_results": {"notes": ["Charges from +3 to −3 were calculated, in a supercell of 80 atoms whose images lie 10.2 Å apart. There, at one mean-value k-point, away from Γ, VASP relaxed 31 defect structures with PBEsol, and then, with r²SCAN, the best at each charge that the defect held. A relaxation stops, often at its first step in the second functional, once it is predicted to gain under 4 meV more in the first or 8 meV in the second, and that gain is counted. One that runs out of steps may have up to 50 meV left. The size correction (after Kumagai and Oba) uses a static permittivity of 10.5.", "VASP then relaxed the perfect cell and seven of the defect's structures in HSE06, on the same lattice. The perfect cell's atoms hardly moved. The valence-band top is the perfect cell's highest level, moved by r²SCAN's step from its k-point to the true top, and the gap of 2.6 eV is HSE06's by our DFT code.", "With r²SCAN, VASP also relaxed the states that are stable or nearly so in a larger supercell, of 160 atoms whose images lie 14.4 Å apart, and corrected them likewise. That changed their energies by +0.11 eV at +3, +0.06 eV at +2, −0.01 eV at +1 and −0.02 eV at 0. HSE06 wasn't run in that cell, and its energies at those charges are given the same changes.", "As the Fermi level rises through the gap, the defect's charge goes from +3 to +2, then +1, then 0. (+3/+2) lies 1.04 eV above the valence-band top and 1.55 eV below the conduction-band bottom. (+2/+1) lies 1.86 eV above the valence-band top and 0.73 eV below the conduction-band bottom. (+1/0) lies 2.14 eV above the valence-band top and 0.45 eV below the conduction-band bottom. No negative state was found to be stable in the gap (though the crossing (0/−1) lies only 0.40 eV inside the conduction band).", "Counting from the valence-band top, the study from r²SCAN's energies, in the same gap, has (+3/+2) at 1.01 eV; (+2/+1) at 1.64 eV; (+1/0) at 2.19 eV.", "At a charge of 0, with one unpaired electron and 84% of the atoms' spin on one N and one O, it has 1 O at 1.34 Å, and one O atom has moved 1.1 Å away from it. At a charge of +1, with two unpaired electrons and 84% of the atoms' spin on one N and one O, it has 1 O at 1.25 Å, and one O atom has moved 1.0 Å away from it. At a charge of +2, with one unpaired electron and 64% of the atoms' spin on one N, it has 2 O at 1.36 Å. At a charge of +3, it has 2 O at 1.26 Å.", "At a charge of −1 it can rearrange, but the best such structure that was found misses being stable by 0.40 eV where it comes nearest: it has 1 O at 1.48 Å, and one O atom has moved 1.2 Å away from it.", "The defect's own relaxation in HSE06 gained 0.11 eV at +3, 0.04 eV at +2, 0.02 eV at +1, 0.01 eV at 0, 0.02 eV at −1, 0.02 eV at −2 and 0.06 eV at −3.", "At a charge of +3 the defect can capture an electron from the conduction-band bottom, which frees 1.55 eV. The atoms then move, by 3.0 amu^½ Å in mass-weighted distance, and give 1.32 eV to phonons, so the emission peaks at 0.23 eV. Of that relaxation, 0.28 eV is the correction for the cell's size, mostly for the ions' polarisation beyond it. The motion and its forces are only those within the cell. By the forces that set off that motion, the phonons' mean energy is 112 meV, and so the Huang–Rhys factor is 12. That makes the band 0.91 eV wide at half its height in the cold, and 0.92 eV at 300 K. The two states' parabolas cross 0.01 eV up, which is the classical barrier to capture without light. Any error in HSE06's gap passes into these energies. Stiff modes rule the phonons' mean energy, and far softer ones the atoms' motion, so that Huang–Rhys factor can't be trusted. By these energies so much of what the capture frees goes to phonons that it would hardly give light, so its peak and width are only for information. In our one test, HSE06 put the emission of C in GaN 0.6 eV too low.", "HSE06 often makes so wide a gap too narrow, by a few tenths of an eV or, in the widest, by over 2 eV, so levels may lie further from one edge or both than is given, and one just inside the true gap may be missed.", "The functionals r²SCAN, HSE06 and DD-RSH-CAM agree that this defect can turn positive (a donor level), and that it is stable at a charge of +3, +2, +1 and 0. A level counts here however deep it is, and needn't dope the crystal. Further charges may be stable in each. Of the levels that can be compared, (+3/+2) differs most: r²SCAN, HSE06 and DD-RSH-CAM put it 39%, 40% and 48% of the way up their gaps, and differ by 9% of the gap. These results aren't independent: each hybrid starts from r²SCAN's structures and spins and tries no other charge, and r²SCAN takes HSE06's band edges.", "Across a series of dopants between the atoms in this crystal, r²SCAN and HSE06 agree on the trend of the levels that both give as values. Among 5 dopants, 11 pairs of those levels have the same charges and lie at least 5% of the gap apart in some functional, and both put 11 of these pairs in the same order. That leaves out any level that one of them doesn't settle, on which they may agree less. On whether a dopant can turn positive, negative, both or neither anywhere in the gap, they agree for 7 of the 7 whose stable charges both give. DD-RSH-CAM has too few of those levels to be compared."]}, "run_times": {"this_property": ["Our DFT code, r²SCAN single point (40 atoms, 3×3×3 k-mesh): 7 s on 4 vCPUs (AMD EPYC).", "Our DFT code, HSE06 single point with band energies (40 atoms, 3×3×3 k-mesh, bands at 4 k-points): 1.7 min on 32 vCPUs (AMD EPYC).", "Our DFT code, r²SCAN single point with band energies (40 atoms, 32 k-points, bands at 4 k-points): 18 s on 4 vCPUs (AMD EPYC).", "Our DFT code, r²SCAN DFPT Γ-point phonons, permittivity and Born charges with their ground state (40 atoms, 3×3×3 k-mesh, further k-points of its own for the field's response): 2.6 min on 16 vCPUs (AMD EPYC).", "pydefect, finite-size charge corrections, 46 runs: 2 to 4 s each on 4 vCPUs (AMD EPYC), summing to 1.9 min.", "Its runs, timed or not, include those on the perfect crystal, and the semilocal search for the defect's structures."]}}